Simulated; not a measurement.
{"formula": "ZrO2", "space_group": "Pbca", "property": "point defect", "of": {"defect": "Nb on Zr's site"}, "method": {"name": "HSE06 supercell at one k-point, with the atoms held where r²SCAN left them after a search in PBEsol, and corrected for its size", "program": "VASP 6.6.1, with our DFT code for the band gap and the permittivities, and pydefect 0.10.1 for the correction"}, "notes": ["Charges from +1 to −1 were calculated, in a supercell of 96 atoms whose images lie 10.5 Å apart. There, at one mean-value k-point, away from Γ, VASP relaxed eleven defect structures with PBEsol, and then, with r²SCAN, the best at each charge that the defect held. A relaxation stops, often at its first step in the second functional, once it is predicted to gain under 4 meV more in the first or 8 meV in the second, and that gain is counted. One that runs out of steps may have up to 50 meV left. The size correction (after Kumagai and Oba) uses a static permittivity of 22 to 28 by axis.", "Where Nb has a partly filled d or f shell, its levels are less sure, since its structures and spins come from semilocal functionals, and a hybrid too can misplace such a shell.", "Each charge's spin was chosen at a k-point that splits degenerate levels, and in PBEsol unless another came close there, so a higher one may be the true one. Only the nearest neighbours are listed, so longer bonds may be left out.", "The remaining notes are on the crystal's structure and ground state.", "The gap in r²SCAN is typically 20 to 30% too narrow, by our tests."], "caution": "Some of these results are doubtful; see the notes after them.", "values": {"host_band_gap_eV": 5.38, "stable_charges": [1, 0, -1], "transition_levels": [{"charges": "+1/0", "above_valence_band_eV": 3.74, "below_conduction_band_eV": 1.63}, {"charges": "0/-1", "above_valence_band_eV": 4.33, "below_conduction_band_eV": 1.05}]}, "structure": {"cell": {"a": 5.099, "b": 10.092, "c": 5.27}, "sites": [["Zr", "8c", 0.247, 0.1156, 0.0342], ["O", "8c", 0.0021, 0.0222, 0.7388], ["O", "8c", 0.1277, 0.7104, 0.3742]], "relaxed_in": "r²SCAN", "starting_structure": "a calculated one from the Materials Project"}, "ground_state": {"method": "r²SCAN", "program": "our DFT code", "energy_above_hull_meV_per_atom": 13, "magnetic_order": "none"}, "notes_on_the_results": {"notes": ["VASP then ran HSE06 on three of the defect's structures and on the perfect cell, with the atoms held. Those are the states that were stable in r²SCAN or might become so, with any other spin that lay lowest in PBEsol but that neither of the two could hold, and the hybrid hasn't tested any other charge. The valence-band top is the perfect cell's highest level, moved by r²SCAN's step from its k-point to the true top, and the gap of 5.4 eV is HSE06's by our DFT code.", "As the Fermi level rises through the gap, the defect's charge goes from +1 to 0, then −1. (+1/0) lies 3.74 eV above the valence-band top and 1.63 eV below the conduction-band bottom. (0/−1) lies 4.33 eV above the valence-band top and 1.05 eV below the conduction-band bottom.", "Counting from the valence-band top, the study from r²SCAN's energies, in the same gap, has (+1/0) at 3.92 eV; (0/−1) at 4.33 eV.", "At a charge of +1, it has 7 O at 1.93 to 2.19 Å, where Zr had 7 O at 2.05 to 2.23 Å. At a charge of 0, with one unpaired electron and 92% of the atoms' spin on one Nb, it has 7 O at 2.06 to 2.22 Å, where Zr had 7 O at 2.05 to 2.23 Å. At a charge of −1, with two unpaired electrons and 90% of the atoms' spin on one Nb, it has 7 O at 2.14 to 2.25 Å, where Zr had 7 O at 2.05 to 2.23 Å.", "HSE06 often makes so wide a gap too narrow, by a few tenths of an eV or, in the widest, by over 2 eV, so levels may lie further from one edge or both than is given, and one just inside the true gap may be missed.", "The remaining notes are on the crystal's structure and ground state.", "The crystal lies 13 meV per atom above another structure of this formula, a measured one (COD 2300296) in space group P2_1/c."], "on_the_method": {"known_error": "Twenty donors' levels were 0.13 eV from measured ones on average, but the eight deeper than 0.1 eV were 0.3 off and the worst 1.2."}}, "run_times": {"this_property": ["Our DFT code, r²SCAN single point (24 atoms, 48 k-points): 15 s on 4 vCPUs (AMD EPYC).", "Our DFT code, HSE06 single point with band energies (24 atoms, 18 k-points, bands at 3 k-points): 66 s on 16 vCPUs (AMD EPYC).", "Our DFT code, r²SCAN single point with band energies (24 atoms, 64 k-points, bands at 4 k-points): 18 s on 4 vCPUs (AMD EPYC).", "Our DFT code, r²SCAN DFPT Γ-point phonons, permittivity and Born charges with their ground state (24 atoms, 48 k-points, further k-points of its own for the field's response): 71 s on 16 vCPUs (AMD EPYC).", "pydefect, finite-size charge corrections, 13 runs: 2 s each on 4 vCPUs (AMD EPYC), summing to 26 s.", "Its runs, timed or not, include those on the perfect crystal, and the semilocal search for the defect's structures."]}}